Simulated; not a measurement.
{"formula": "Ca11AlSb9", "space_group": "Iba2", "property": "band gap", "method": {"name": "HSE06, without phonons or spin–orbit coupling, but for the values that name the coupling", "program": "dft", "known_error": "In our tests on 150 semiconductors to which it gave 1 to 4 eV, HSE06 missed the measured gap by 0.3 eV on average, and was up to about 1 eV too narrow in ionic ones."}, "notes": ["HSE06's band edges were sought on its k-mesh, at points where the ground state's bands lie at or near their edges, and where its own levels pointed to a narrower gap. So a place that symmetry doesn't fix is usually taken from those bands, and is only rough.", "The change that spin–orbit coupling makes to the gap is from HSE06 made self-consistent with it.", "HSE06's band edges weren't searched for again with the coupling, so its gap with that may really be narrower.", "In our tests on 16 gaps under 4 eV, HSE06 with the coupling was 0.2 eV narrower than measured on average, and it can be 1 eV narrower in an ionic crystal.", "Coordinates of k are in the reciprocal axes of the conventional cell."], "caution": "The crystal's structure or ground state is in some doubt; see the notes after the results.", "values": {"band_gap_eV": 1.46, "gap_type": "indirect, but nearly direct", "valence_top_at": "Γ", "conduction_bottom_at": "near k = (0, 0.57, 0)", "least_direct_gap_eV": 1.48, "least_direct_gap_at": "near k = (0.34, 0.48, 0)", "band_gap_with_spin_orbit_eV": 1.35, "gap_type_with_spin_orbit": "indirect", "least_direct_gap_with_spin_orbit_eV": 1.43}, "structure": {"cell": {"a": 11.769, "b": 12.456, "c": 16.72}, "sites": [["Ca", "4a", 0, 0, 0], ["Ca", "8c", 0.0728, 0.2761, 0.0188], ["Ca", "8c", 0.0925, 0.2741, 0.3383], ["Ca", "8c", 0.1611, 0.1754, 0.6786], ["Ca", "8c", 0.1833, 0.4423, 0.8067], ["Ca", "8c", 0.1829, 0.4475, 0.5507], ["Al", "4a", 0, 0, 0.2812], ["Sb", "4b", 0, 0.5, 0.4273], ["Sb", "8c", 0.0355, 0.3905, 0.181], ["Sb", "8c", 0.1306, 0.1144, 0.1761], ["Sb", "8c", 0.1425, 0.1353, 0.8651], ["Sb", "8c", 0.1764, 0.1777, 0.4972]], "relaxed_in": "r²SCAN+rVV10", "starting_structure": "a calculated one from the Materials Project"}, "ground_state": {"method": "r²SCAN+rVV10", "program": "dft", "energy_above_hull_meV_per_atom": 2, "band_gap_eV": 1.22, "band_gap_with_spin_orbit_eV": 1.12, "magnetic_order": "none"}, "notes_on_the_results": {"notes": ["At their nearest, the two edges' k-points lie 0.29 Å⁻¹ apart.", "The remaining notes are on the crystal's structure and ground state.", "The ground state's band edges weren't searched for again with spin–orbit coupling, so its gap with that may be too wide."]}, "run_times": {"this_property": ["HSE06 single point with band energies, 2 runs (42 atoms, 4 k-points): 91 s (bands at 2 k-points) and 1.8 min (bands at 5 k-points) on 32 vCPUs (Intel Xeon).", "HSE06+SOC single point with band energies (42 atoms, 4 k-points, bands at 2 k-points): 8.6 min on 32 vCPUs (Intel Xeon).", "Together these used 6.4 vCPU-hours."]}}